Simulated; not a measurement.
{"formula": "Rb3Sm2TbTe6", "space_group": "C2/m", "property": "refractive index and optical absorption", "method": {"name": "r²SCAN+rVV10 by independent particles, moved to HSE06's gap, without excitons, local fields, phonons or spin–orbit coupling", "program": "our DFT code", "known_error": "We have no test with 4f electrons held in the core, and in our tests on 54 other crystals with direct gaps over 1.2 eV, it missed the refractive index measured below the gap by 3% on average."}, "notes": ["If p, d or f levels of Te form a band edge, spin–orbit coupling mixes them, which can brighten a weak or forbidden transition, though not one that parity forbids. The 4f electrons of Sm and Tb are held in the core, so every transition from or to them is missing, and the real crystal can absorb light below these onsets.", "The onsets share the error of HSE06's gap. In our tests on six semiconductors with 4f electrons in the core, HSE06's gap was narrower than the measured one, mostly an edge of absorption, by 0.35 eV on average and by up to 0.6.", "Coordinates of k are in the reciprocal axes of the conventional cell.", "The remaining notes are on the crystal's structure and ground state.", "Sm and Tb are calculated as trivalent, with their 4f electrons held in the core, so those moments and levels are left out. Their PAW files are pslibrary's, regenerated with an added f projector that was set by agreement with VASP.", "Sm's empty 4f level may really lie below the conduction band, and narrow the gap.", "The gap in r²SCAN+rVV10 is typically 20 to 30% too narrow, by our tests.", "With spin–orbit coupling a gap in r²SCAN+rVV10 is usually too narrow, so it needn't be nearer the real one than the gap without.", "The ground state's values with spin–orbit coupling are our DFT code's without it, plus the changes that VASP finds in r²SCAN, since our DFT code can't add it with our PAW files that hold 4f electrons in the core."], "caution": "Some of these results are doubtful; see the notes after them.", "values": {"refractive_index_at_long_wavelengths": 2.48, "electronic_permittivity": 6.15, "refractive_index_at_589_nm": 2.79, "refractive_index_at_589_nm_by_polarisation": {"perpendicular to the ab plane": 2.59, "along b": 2.89, "along a": 2.89}, "birefringence_at_long_wavelengths": 0.163, "birefringence_at_589_nm": 0.302, "abbe_number": null, "onset_of_direct_absorption_at_1_per_μm_eV": 2.76, "onset_above_band_gap_eV": 0.85, "onset_of_direct_absorption_at_10_per_μm_eV": 2.86, "direct_absorption_at_589_nm_per_μm": 0, "efficiency_of_an_ideal_solar_cell_0.5_μm_thick_by_direct_absorption_percent": 5.1}, "structure": {"cell": {"a": 7.854, "b": 13.603, "c": 8.839, "beta": 107.23}, "sites": [["Rb", "2a", 0, 0, 0], ["Rb", "4g", 0, 0.3321, 0], ["Sm", "4h", 0, 0.1665, 0.5], ["Tb", "2d", 0, 0.5, 0.5], ["Te", "4i", 0.2387, 0, 0.7049], ["Te", "8j", 0.2329, 0.3351, 0.7044]], "relaxed_in": "r²SCAN+rVV10", "starting_structure": "a calculated one from the Alexandria database"}, "ground_state": {"method": "r²SCAN+rVV10", "program": "our DFT code", "energy_above_hull_meV_per_atom": 0, "magnetic_order_without_4f_moments": "none"}, "notes_on_the_results": {"notes": ["Every transition is moved up by 0.41 eV, which makes the least direct gap 2.53 eV, as in HSE06. The band gap in HSE06 is 1.91 eV, and without phonons nothing is absorbed between the two.", "The transition across r²SCAN+rVV10's least direct gap, at a point near k = (0, 0.89, 0), is forbidden or nearly so: its Kane energy 2|p|²/m is under 0.01 eV. The first transition at that point whose mean Kane energy is 1 eV or more lies 0.34 eV higher.", "The polarisations' onsets lie close together: their spread, from where one reaches 1 per μm to where all do, is 0.07 eV.", "Up to 10 eV, the mean ε₂, smoothed by 0.1 eV, has peaks of 11 at 3.1 eV and 8.8 at 5.3 eV.", "The mean index rises by 0.4099 from 656 to 486 nm, for an Abbe number of 4.4, which doesn't count, since the crystal absorbs at or near those wavelengths.", "Sunlight (AM1.5G) offers 16.7 mA/cm² above the band gap of 1.91 eV, of which a film 500 nm thick on a mirror, with no reflection at its front, absorbs 3.5 by direct transitions. With only the radiative loss of a perfect absorber with that gap, a film's efficiency would be 5.1%. With so indirect a gap a real film also absorbs with a phonon's help, as silicon does, and could be far more efficient.", "Spin–orbit coupling, which is left out, narrows the least direct gap by an estimated 0.11 eV, and may move the onsets by as much.", "The remaining notes are on the crystal's structure and ground state.", "The ground state's band edges weren't searched for again with spin–orbit coupling, so its gap with that may be too wide."]}, "run_times": {"this_property": ["Our DFT code, HSE06 single point with band energies (12 atoms, 3×3×3 k-mesh, bands at 9 k-points): 7.7 min on 16 vCPUs (Intel Xeon).", "Our DFT code, r²SCAN+rVV10 single point with independent-particle optics (12 atoms, 36 k-points, 169 bands, k·p interpolation between the k-points): 2.2 min on 4 vCPUs (Intel Xeon).", "Our DFT code, r²SCAN+rVV10 single point with independent-particle optics (12 atoms, 36 k-points, 1 k-point for the optics, 41 empty bands): 52 s on 4 vCPUs (Intel Xeon).", "Together these used 2.3 vCPU-hours."]}}